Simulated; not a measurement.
{"formula": "RbPdIO6", "space_group": "P312", "property": "refractive index and optical absorption", "method": {"name": "r²SCAN by independent particles, moved to HSE06's gap, without excitons, local fields, phonons or spin–orbit coupling", "program": "dft", "known_error": "In our tests on 54 crystals with direct gaps over 1.2 eV, it missed the refractive index measured below the gap by 3% on average, while Abbe numbers were about a quarter too high, and absorption near the edge was often only half the measured."}, "notes": ["If p, d or f levels of I form a band edge, spin–orbit coupling mixes them, which can brighten a weak or forbidden transition, though not one that parity forbids, and can shrink the spread between polarisations.", "If this gap lies between the filled and the empty d levels of Pd, excitations within that shell can absorb light far below it.", "The onsets share the error of HSE06's gap. We have no test on such crystals, and in our tests on nine compounds of Pd, Pt or Ir without moments, none an oxide, fluoride or chloride, HSE06 missed the measured gap by 0.3 eV on average, either way.", "Coordinates of k are in the reciprocal axes of the conventional cell.", "The remaining notes are on the crystal's structure and ground state.", "In our tests on compounds of Rh, Ir, Pd, Pt or Au with oxygen or a halogen, the gap in r²SCAN was typically 30 to 50% narrower than HSE06's, which may itself be too wide."], "caution": "Some of these results are doubtful; see the notes after them.", "values": {"refractive_index_at_long_wavelengths": 2.03, "electronic_permittivity": 4.13, "refractive_index_at_589_nm": 2.13, "refractive_index_at_589_nm_by_polarisation": {"across c": 2.24, "along c": 1.91}, "birefringence_at_long_wavelengths": 0.259, "birefringence_at_589_nm": 0.326, "abbe_number": 12, "onset_of_direct_absorption_at_1_per_μm_eV": 3.36, "onset_above_band_gap_eV": 0.03, "onset_of_direct_absorption_at_10_per_μm_eV": 3.61, "direct_absorption_at_589_nm_per_μm": 0, "efficiency_of_an_ideal_solar_cell_0.5_μm_thick_by_direct_absorption_percent": 1.9}, "structure": {"cell": {"a": 5.154, "c": 6.42}, "sites": [["Rb", "1a", 0, 0, 0], ["Pd", "1d", "1/3", "2/3", 0.5], ["I", "1f", "2/3", "1/3", 0.5], ["O", "6l", 0.3787, 0.0153, 0.6673]], "relaxed_in": "r²SCAN", "starting_structure": "a calculated one from the Open Quantum Materials Database"}, "ground_state": {"method": "r²SCAN", "program": "dft", "energy_above_hull_meV_per_atom": 0, "magnetic_order": "none"}, "notes_on_the_results": {"notes": ["Every transition is moved up by 1.29 eV, which makes the least direct gap 3.34 eV, as in HSE06. That is also its band gap.", "The transition across r²SCAN's least direct gap, at a point near k = (0.66, −0.33, 0.01), is weak: its Kane energy 2|p|²/m is 0.04 eV, as a mean over polarisations (0.00 across c and 0.13 along c). The first transition at that point whose mean Kane energy is 1 eV or more lies 2.62 eV higher.", "Some polarisation reaches 1 per μm at 3.34 eV, and at 3.43 eV all of them do, a spread of 0.09 eV. By axis, it is first reached at 3.43 eV across c and 3.34 eV along c.", "Up to 10 eV, the mean ε₂, smoothed by 0.1 eV, has 7 peaks, of which the lowest in energy and the most prominent are 4.4 at 4.0 eV, 5.5 at 5.0 eV, 4.7 at 6.0 eV and 4.7 at 6.5 eV.", "Spin–orbit coupling, which is left out, narrows the least direct gap by 0.06 eV, and may move the onsets by as much."]}, "run_times": {"this_property": ["HSE06 single point with band energies (9 atoms, 81 k-points, bands at 4 k-points): 40 s on 16 vCPUs (Intel Xeon).", "r²SCAN single point with independent-particle optics (9 atoms, 150 k-points, 75-point k-mesh for the optics, 76 bands, k·p interpolation between the k-points): 42 s on 4 vCPUs (Intel Xeon).", "r²SCAN single point with independent-particle optics (9 atoms, 150 k-points, 1 k-point for the optics, 20 empty bands): 19 s on 4 vCPUs (Intel Xeon).", "Together these used 15 vCPU-minutes."]}}